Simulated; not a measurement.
{"formula": "Mg2Au2Bi", "space_group": "P4/mbm", "property": "orbital make-up of the electronic states", "method": {"name": "r²SCAN, with Löwdin's projections of the states", "program": "our DFT code", "known_error": "In our tests on 61 crystals, our DFT code and VASP agreed within 0.05 eV on a centre and 1 point on a share nine times in ten, but another choice of orbitals often changes a share by 10 to 60% of itself, and typically moves a centre by 0.1 eV, or by 0.3 for an early metal's d and 0.7 for a metal's p."}, "notes": ["Our DFT code projects the states on free atoms' orbitals, made orthogonal by Löwdin's method, and our own script averages over energy, so counts and shares are approximate.", "A shell's centre is the mean energy of the middle 80% of its filled states, over all its element's atoms, and its marks are the means around their 10% and 90% points. Its count includes its share of the bonds, so a formally empty shell has one too.", "Energies are from the Fermi level, and states are counted down to −12 eV, or −17 for Bi 6s and Bi 6p. A shell may have gaps between its marks, so its centre is a mean and needn't be a level. Weight in a distant band can pull a mark far out, and the centre too.", "Densities of states are of both spins, and are converged to about 5%, except beside narrow peaks and in dips. Those at the Fermi level are averaged over about 0.1 eV, so beside a steep edge they take in its tail.", "These states are calculated without spin–orbit coupling, which would split Au 5d and Bi 6p."], "caution": "Some of these results are doubtful; see the notes after them.", "values": {"filled_shells": {"Au 5d": {"electrons_per_atom": 9.8, "centre_eV": -5.06, "lower_mark_eV": -6.0, "upper_mark_eV": -3.9}, "Bi 6s": {"electrons_per_atom": 1.9, "centre_eV": -11.24, "lower_mark_eV": -12.6, "upper_mark_eV": -5.0}, "Bi 6p": {"electrons_per_atom": 3.8, "centre_eV": -3.37, "lower_mark_eV": -6.6, "upper_mark_eV": -0.8}}, "states_at_the_fermi_level_per_eV_per_atom": 0.33, "mean_states_per_eV_per_atom_in_ranges_from_the_fermi_level": {"−1.5 to 0 eV": 0.31, "−0.3 to 0 eV": 0.29, "0 to 0.3 eV": 0.39, "0 to 1.5 eV": 0.33}, "shares_at_the_fermi_level_percent": {"Bi 6p": 29, "Au 5d": 6, "Bi 6s": 2, "the rest": 63}, "states_at_the_fermi_level_per_eV_per_atom_of_its_element": {"Au 5d": 0.046, "Bi 6s": 0.033, "Bi 6p": 0.48}}, "structure": {"cell": {"a": 7.868, "c": 3.332}, "sites": [["Mg", "4g", 0.1604, 0.6604, 0], ["Au", "4h", 0.3696, 0.8696, 0.5], ["Bi", "2b", 0, 0, 0.5]], "relaxed_in": "r²SCAN", "starting_structure": "a calculated one from the Alexandria database"}, "ground_state": {"method": "r²SCAN", "program": "our DFT code", "energy_above_hull_meV_per_atom": 88, "magnetic_order": "none"}, "notes_on_the_results": {"notes": ["Within 1.5 eV of the Fermi level the density of states, per eV and atom and averaged over about 0.1 eV, is highest (0.40) at +0.15 eV. Within 1.5 eV of the Fermi level it is lowest (0.25) at −0.50 eV.", "The rest of the states lies in shells that aren't named, such as most elements' outer s, or in no orbital, as between the atoms. At the Fermi level it is so large that the named shells are a poor description. Most metals' empty p shells aren't projected on, so their neighbours' counts and shares take in part of that weight."]}, "run_times": {"this_property": ["Our DFT code, r²SCAN single point with density of states (10 atoms, 275 k-points, 1,620-point k-mesh for the density of states): 22 s on 16 vCPUs (AMD EPYC)."]}}